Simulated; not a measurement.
{"formula": "C5H4O3", "space_group": "P2_12_12_1", "property": "band gap", "method": {"name": "HSE06, without phonons or spin–orbit coupling, but for the values that name the coupling", "program": "dft", "known_error": "In our tests on crystals of molecules or rare-gas atoms, HSE06's gap was 2 to 4.6 eV narrower than our G₀W₀'s and 3.8 narrower than one measured band gap, though 0.3 above one edge of absorption."}, "notes": ["HSE06's band edges were sought on its k-mesh, at points where the ground state's bands lie at or near their edges, and where its own levels pointed to a narrower gap. So a place that symmetry doesn't fix is usually taken from those bands, and is only rough.", "Coordinates of k are in the reciprocal axes of the conventional cell."], "structure": {"cell": {"a": 5.38, "b": 7.132, "c": 12.126}, "sites": [["C", "4a", 0.0055, 0.0946, 0.0342], ["C", "4a", 0.1083, 0.0879, 0.539], ["C", "4a", 0.133, 0.8912, 0.1987], ["C", "4a", 0.142, 0.2322, 0.7059], ["C", "4a", 0.1582, 0.9796, 0.0875], ["H", "4a", 0.0355, 0.3071, 0.2921], ["H", "4a", 0.0476, 0.1408, 0.9512], ["H", "4a", 0.1646, 0.6426, 0.4279], ["H", "4a", 0.1383, 0.9897, 0.2678], ["O", "4a", 0.0032, 0.7109, 0.8866], ["O", "4a", 0.0086, 0.0542, 0.4526], ["O", "4a", 0.0783, 0.3377, 0.7777]], "relaxed_in": "r²SCAN+rVV10", "starting_structure": "a measured one from the Crystallography Open Database"}, "values": {"band_gap_eV": 4.98, "gap_type": "direct", "valence_top_at": "near k = (0.47, 0.03, 0.06)", "conduction_bottom_at": "near k = (0.47, 0.03, 0.06)", "least_direct_gap_eV": 4.98, "band_gap_with_spin_orbit_eV": 4.98}, "ground_state": {"method": "r²SCAN+rVV10", "program": "dft", "energy_above_hull_meV_per_atom": 247, "band_gap_eV": 3.94, "magnetic_order": "none"}, "notes_on_the_results": {"notes": ["Spin–orbit coupling doesn't change the gap in r²SCAN on this structure, and so is taken not to change HSE06's.", "The remaining notes are on the crystal's structure and ground state.", "Its volume ends 5% smaller than in the measured structure from which it began. The calculation leaves out thermal and zero-point expansion."]}, "run_times": {"this_property": ["HSE06 single point with band energies (48 atoms, 18 k-points, bands at 8 k-points): 42 s on 16 vCPUs (Intel Xeon).", "r²SCAN single point (48 atoms, 24 k-points): 30 s on 4 vCPUs (Intel Xeon).", "r²SCAN single point (48 atoms, 80 k-points): 19 s on 16 vCPUs (Intel Xeon).", "r²SCAN single point with band energies, 3 runs (48 atoms, 24 k-points): from 7 s (bands at 6 k-points) to 22 s (bands at 62 k-points) on 16 vCPUs, summing to 40 s.", "r²SCAN+SOC single point with band energies (48 atoms, 24 k-points, with a search for the band edges over many further k-points): 1.8 min on 16 vCPUs (Intel Xeon).", "Together these used 58 vCPU-minutes.", "Of these, the runs added for a study of the band edges with spin–orbit coupling (methods run: r²SCAN, r²SCAN+SOC) used 47 vCPU-minutes.", "A calculation may also rest on runs that weren't added for it."]}}